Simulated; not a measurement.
{"formula": "Pd2Au8In", "space_group": "C2/m", "property": "optical response and colour of a metal", "method": {"name": "r²SCAN", "program": "dft", "known_error": "In our tests on 21 metals, its reflectance near 633 nm missed the measured one by 4 percentage points in the median, but by 19 to 28 in copper, TiN and AuAl₂, and in an earlier test by 38 in VN."}, "notes": ["The spectrum is that of independent particles, without local fields or spin–orbit coupling. The free electrons' damping isn't calculated, but taken as 0.1 eV. The transitions between bands are smeared by 0.1 eV, and their lifetimes, which would smooth peaks and dips, are left out.", "A reflectance is a flat surface's at normal incidence, and the colour is that of its mirror reflection in daylight. They and ε are means over polarisations. The film is free-standing and has that mean ε, and the sunlight is AM1.5G. The sphere is far smaller than the wavelength, and a value for a range is a mean over photon energy.", "r²SCAN puts the filled d bands of Au too high, so any transitions from them begin too low, in a true metal by some tenths of an eV.", "The lowest plasmon is taken as the first energy at which ε₁ rises through zero with an ε₂ under 2, or under 5 if that zero is sharp."], "structure": {"cell": {"a": 14.689, "b": 4.142, "c": 6.513, "beta": 106.4}, "sites": [["Pd", "4i", 0.273, 0, 0.3628], ["Au", "4i", 0.0952, 0, 0.4561], ["Au", "4i", 0.1829, 0, 0.9105], ["Au", "4i", 0.3602, 0, 0.8088], ["Au", "4i", 0.4526, 0, 0.2739], ["In", "2a", 0, 0, 0]], "relaxed_in": "r²SCAN", "starting_structure": "a calculated one from the Alexandria database"}, "values": {"unscreened_plasma_energy_of_free_electrons_eV": 7.19, "least_unscreened_plasma_energy_over_polarisations_eV": 6.93, "polarisation_of_plasmon_and_onset": "none, as they are those of the mean ε", "lowest_plasmon_eV": null, "interband_onset_eV": null, "reflectance_percent": {"450 nm": 52, "550 nm": 59, "633 nm": 64, "650 nm": 65}, "permittivity_at_633_nm": {"ε1": -8.8, "ε2": 12}, "interband_ε2": {"0.5 eV": 47, "0.75 eV": 19, "1 eV": 11, "1.25 eV": 9.5, "1.5 eV": 11, "2 eV": 12, "3 eV": 8.3, "5 eV": 5.3}, "plasmonic_quality_−ε1/ε2_at_633_nm": 0.71, "colour_CIELAB": {"L*": 82, "a*": 1, "b*": 7, "C*": 7}, "sunlight_absorbed_by_an_opaque_piece_percent": 28, "daylight_through_a_10_nm_film_percent": 34, "width_of_hyperbolic_range_eV": 0.0, "absorption_of_a_small_sphere_in_water_um2_per_um3": {"400 to 700 nm": 25, "700 to 1350 nm": 4.3}, "mean_interband_ε2_from_800_to_2500_nm": 16}, "ground_state": {"method": "r²SCAN", "program": "dft", "energy_above_hull_meV_per_atom": 59, "magnetic_order": "none"}, "notes_on_the_results": {"notes": ["The free electrons' plasma energy is 7.19 eV (7.4 along b, 7.2 at 53° from c and 6.9 at 36° from a). The mean ε₁ first rises through zero at 5.58 eV, but with an ε₂ of 5.0 that is too damped to count as a plasmon. With such a loss a zero counts only if its width is under a fifth of its energy, and this one's width is more than that energy. The mean ε has no plasmon up to 24 eV.", "Up to 8 eV, the mean ε₂ of the transitions between bands has a local peak of 12 at 1.8 eV. It is already over 1 at 0.3 eV, the lowest energy that is looked at, so no onset is given.", "At 633 nm, depending on the polarisation, the reflectance runs from 63 to 65%, a contrast of 2 points.", "The absorption of a small sphere of it in water has no strong, clear peak between 0.5 and 5 eV, but rises to 73 μm² per μm³ by 5 eV. The sphere's plasmon needs ε₁ near −3.5 and a small ε₂.", "From 7.01 eV to 8 eV, the highest that is looked at, ε₁ is negative for one polarisation and positive for another, and that is the widest of several such stretches. But to count as hyperbolic it has to be larger in size than ε₂ in both, and no such range is 0.05 eV wide. Within that stretch it comes nearest at 7.39 eV, where ε is −0.12 + 4.2i at 16° from c and 0.12 + 4.3i along b."]}, "run_times": {"this_property": ["r²SCAN single point with independent-particle optics (11 atoms, 360 k-points, 180-point k-mesh for the optics, 170 bands, k·p interpolation between the k-points): 79 s on 16 vCPUs (AMD EPYC)."]}}